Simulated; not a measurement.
{"formula": "NaIBr4", "space_group": "C2/c", "property": "effective masses", "method": {"name": "r²SCAN+rVV10 without spin–orbit coupling or phonons, as the bare bands' conductivity masses, averaged over each edge's carriers at 300 K", "program": "The DFT code and BoltzTraP2 26.3.1", "known_error": "We have no test on bands as narrow as its holes', whose masses depend strongly on the functional, and whose real carriers often hop as small polarons, while in our tests the electrons' masses of 12 semiconductors were 8% off HSE06's."}, "notes": ["A carrier's mass is the harmonic mean over directions.", "The distance to the next band is the least at one k-point, among the states within 0.1 eV of the edge.", "Spin–orbit coupling on its heavy atoms can change the masses markedly.", "Coordinates of k are in the reciprocal axes of the conventional cell.", "The remaining notes are on the crystal's structure and ground state.", "The gap of a halide in r²SCAN+rVV10 is typically 25 to 35% too narrow, by our tests.", "With spin–orbit coupling a gap in r²SCAN+rVV10 is usually too narrow, so it needn't be nearer the real one than the gap without."], "caution": "The crystal's structure or ground state is in some doubt; see the notes after the results.", "values": {"electron_mass_mₑ": 2.1, "electron_masses_by_direction_mₑ": {"at 10° from a": 1.3, "along b": 1.6, "at 10° from the normal to the ab plane": 25}, "electron_mass_within_layers_mₑ": 2.5, "electron_density_of_states_mass_mₑ": 4.3, "effective_density_of_conduction_states_at_300_K_per_cm3": 2.2e+20, "conduction_bottom_at": "near k = (0.04, 1, −0.24)", "distance_to_the_next_conduction_band_eV": 0.0, "hole_mass_mₑ": 6.0, "hole_masses_by_direction_mₑ": {"at 8° from the normal to the ab plane": 3.1, "at 8° from a": 10, "along b": 12}, "hole_mass_within_layers_mₑ": 4.8, "hole_density_of_states_mass_mₑ": 11, "effective_density_of_valence_states_at_300_K_per_cm3": 9.8e+20, "valence_top_at": "near k = (0.11, 1, −0.44)", "distance_to_the_next_valence_band_eV": 0.0}, "structure": {"cell": {"a": 8.027, "b": 14.82, "c": 7.883, "beta": 118.96}, "sites": [["Na", "4e", 0, 0.0607, 0.25], ["I", "4e", 0, 0.5654, 0.25], ["Br", "8f", 0.2383, 0.0685, 0.6841], ["Br", "8f", 0.2499, 0.1915, 0.2119]], "relaxed_in": "r²SCAN+rVV10", "starting_structure": "a calculated one from the Open Quantum Materials Database"}, "ground_state": {"method": "r²SCAN+rVV10", "program": "dft", "energy_above_hull_meV_per_atom": 20, "magnetic_order": "none"}, "notes_on_the_results": {"notes": ["The conduction band comes within 0.02 eV of its bottom at a point near k = (0.11, 1, −0.44) too.", "The remaining notes are on the crystal's structure and ground state.", "The crystal's relaxation moved far from the starting structure."]}, "run_times": {"this_property": ["r²SCAN+rVV10 single point with band energies, 6 runs (12 atoms, 3×3×3 k-mesh): from 9 s (bands at 39 k-points) to 28 s (bands at 261 k-points) on 16 vCPUs, summing to 1.7 min.", "r²SCAN+rVV10 single point with band energies (12 atoms, 3×3×3 k-mesh, bands at 2 k-points): 15 s on 4 vCPUs (Intel Xeon).", "BoltzTraP2, band interpolation and Boltzmann transport (12 atoms, 6 bands, 805 irreducible k-points): 18 s on 4 vCPUs (Intel Xeon).", "Together these used 29 vCPU-minutes."]}}